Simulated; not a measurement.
{"formula": "Cd12Ge17B8O58", "space_group": "P-4", "property": "relaxed structure and ground state", "method": {"name": "PBE+D3", "program": "dft", "in_general": "The crystal is relaxed with density functional theory in a plane-wave PAW code, using PBE+D3, with spin. That is PBE, a GGA functional, with the D3(BJ) correction for dispersion forces. DFT starts from a learned potential's guess (PET-MAD or PET-OMat) where that lies near the starting structure, and from the starting structure too where the guess goes far. A few collinear magnetic orders are tried wherever a moment survives, and the relaxation keeps the starting symmetry unless such an order lowers it. All this is at 0 K, for perfectly ordered crystals, without zero-point energy, spin–orbit coupling or a Hubbard U."}, "structure": {"cell": {"a": 15.052, "c": 4.741}, "sites": [["Cd", "4h", 0.0104, 0.3244, 0.4854], ["Cd", "4h", 0.1069, 0.8537, 0.4896], ["Cd", "4h", 0.2458, 0.6395, 0.4977], ["Ge", "1a", 0, 0, 0], ["Ge", "4h", 0.104, 0.5144, 1.0008], ["Ge", "4h", 0.1914, 0.2836, 0.0007], ["Ge", "4h", 0.2167, 0.4235, 0.4987], ["Ge", "4h", 0.3555, 0.4632, 0.9927], ["B", "4h", 0.0273, 0.1848, 0.961], ["B", "4h", 0.1183, 0.7085, 0.9744], ["O", "2g", 0, 0.5, 0.1835], ["O", "4h", 0.0226, 0.0955, 0.7978], ["O", "4h", 0.0346, 0.1784, 0.2559], ["O", "4h", 0.051, 0.7677, 0.8494], ["O", "4h", 0.1006, 0.6192, 0.831], ["O", "4h", 0.106, 0.2282, 0.8135], ["O", "4h", 0.112, 0.433, 0.7309], ["O", "4h", 0.1215, 0.7072, 0.2735], ["O", "4h", 0.1419, 0.3502, 0.2668], ["O", "4h", 0.1868, 0.5213, 0.2676], ["O", "4h", 0.2051, 0.7378, 0.8356], ["O", "4h", 0.2577, 0.3295, 0.7281], ["O", "4h", 0.281, 0.5049, 0.7285], ["O", "4h", 0.3129, 0.3934, 0.2621], ["O", "4h", 0.4, 0.5582, 0.1703]], "relaxed_in": "PBE+D3", "starting_structure": "a measured one from the Crystallography Open Database", "before_relaxation": {"space_group": "P-4", "cell": {"a": 14.928, "c": 4.697}, "sites": [["Cd", "4h", 0.0108, 0.3253, 0.4838], ["Cd", "4h", 0.1064, 0.8537, 0.4898], ["Cd", "4h", 0.2461, 0.6383, 0.4972], ["Ge", "1a", 0, 0, 0], ["Ge", "4h", 0.1045, 0.5136, 0.9999], ["Ge", "4h", 0.192, 0.2827, 0.0009], ["Ge", "4h", 0.2168, 0.4223, 0.4981], ["Ge", "4h", 0.3553, 0.4624, 0.9927], ["B", "4h", 0.0276, 0.1849, 0.9626], ["B", "4h", 0.118, 0.7074, 0.9736], ["O", "2g", 0, 0.5, 0.1767], ["O", "4h", 0.0213, 0.0948, 0.7983], ["O", "4h", 0.0342, 0.1784, 0.2575], ["O", "4h", 0.0495, 0.7655, 0.8474], ["O", "4h", 0.1024, 0.6172, 0.8295], ["O", "4h", 0.1074, 0.2267, 0.8151], ["O", "4h", 0.1132, 0.4326, 0.7297], ["O", "4h", 0.1213, 0.706, 0.2741], ["O", "4h", 0.1432, 0.3491, 0.2665], ["O", "4h", 0.1862, 0.5193, 0.2697], ["O", "4h", 0.2052, 0.7373, 0.8346], ["O", "4h", 0.257, 0.3288, 0.7271], ["O", "4h", 0.2814, 0.5031, 0.7265], ["O", "4h", 0.3128, 0.394, 0.2634], ["O", "4h", 0.3988, 0.5584, 0.1622]]}}, "values": {"volume_Å3_per_atom": 11.31, "density_g_per_cm3": 5.56, "formation_energy_eV_per_atom": -1.726, "band_gap_eV": 1.96, "least_direct_gap_eV": 2.14, "magnetic_order": "none"}, "measured": ["The calculation began from the structure of COD 4326212 (Xu et al., Inorganic Chemistry, 2011, doi:10.1021/ic2008254)."], "notes_on_the_results": {"notes": ["Relaxed Cd₁₂Ge₁₇B₈O₅₈: space group P-4, 95 atoms in the primitive cell, 11.31 Å³ per atom, 5.56 g/cm³", "Neighbours: Cd1 and Cd3 have 7 O at 2.26 to 2.71 Å [1 more O at 3.01 to 3.05 Å]. Cd2 has 8 O at 2.30 to 2.81 Å. Ge1, Ge2 and Ge3 have 4 O at 1.76 to 1.80 Å [GeO₄ tetrahedron, angles 103 to 122°]. Ge4 has 6 O at 1.89 to 1.93 Å [GeO₆ octahedron, angles 84 to 96°]. Ge5 has 4 O (1 at 1.77 and 3 at 1.79 Å) [GeO₄ tetrahedron, angles 105 to 119°]. B1 and B2 have 4 O at 1.41 to 1.55 Å. O1 and O15 have 2 Ge at 1.79 to 1.80 Å (123 to 125° apart). O2, O5 and O6 have 1 B at 1.52 to 1.55 Å, 1 Ge at 1.76 to 1.77 Å (B–O–Ge 116 to 125°) and 2 Cd at 2.31 to 2.71 Å. O3 and O8 have 1 B at 1.41 to 1.42 Å and 3 Cd at 2.28 to 2.48 Å. O4 has 2 B at 1.47 and 1.48 Å (134° apart) and 2 Cd at 2.30 and 2.40 Å. O7, O9, O10, O12 and O13 have 2 Ge at 1.77 to 1.93 Å (119 to 122° apart) and 1 Cd at 2.26 to 2.52 Å. O11 has 1 B at 1.53 Å, 1 Ge at 1.77 Å (B–O–Ge 124°) and 2 Cd at 2.27 and 2.81 Å. O14 has 2 Ge at 1.77 and 1.89 Å (124° apart) and 1 Cd at 2.60 Å. The shortest Cd–B distance is 3.02 Å, Ge–Ge 3.16 Å, Cd–Cd 3.21 Å and Cd–Ge 3.28 Å.", "Formation energy: −1.726 eV per atom, from hcp Cd (space group P6_3/mmc), Ge (space group Fd-3m), α-rhombohedral B (space group R-3m) and O₂ molecules.", "Magnetism: no moments survive from a start with parallel spins.", "Band gap (PBE+D3): 1.96 eV, indirect, from Z to Γ. The least direct gap is 2.14 eV, at Γ."]}, "run_times": {"this_calculation": ["The learned potential PET-MAD, first guess at the structure, which DFT may not use (95 atoms): 30 s on 4 vCPUs (Intel Xeon).", "PBE+D3 single point, 2 runs (95 atoms): 42 s (12 k-points, spin-polarised) and 42 s (40 k-points) on 16 vCPUs (AMD EPYC).", "PBE+D3 relaxation (95 atoms, 12 k-points, 6 steps): 71 s on 16 vCPUs (AMD EPYC).", "PBE+D3 single point with band energies, 3 runs (95 atoms, 12 k-points): from 40 s (bands at 9 k-points) to 2.4 min (bands at 54 k-points) on 16 vCPUs (AMD EPYC), summing to 4.1 min.", "s-dftd3, D3 dispersion energies at several volumes (95 atoms): 1 s on 4 vCPUs (Intel Xeon).", "Together these used 1.8 vCPU-hours."]}}